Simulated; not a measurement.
{"formula": "Mo2NiPt", "space_group": "Pmmn", "property": "relaxed structure and formation energy", "method": {"name": "r²SCAN", "program": "dft", "known_error": "On alloys and other crystals with few anions or none in our tests, it missed measured formation enthalpies by 0.05 eV per atom and volumes by 1.5% on average. Its competing phases and elements may have used any of our builds. Put on one zero, their energies agreed within 0.13 meV per atom in nine of ten, but about one magnetic run in fifty ended in another state."}, "notes": ["A learned potential took the relaxation's first steps, and DFT finished it. No distortion of lower symmetry was looked for, except any that an order of spins or orbitals brings, so the crystal may be unstable against one.", "The values with spin–orbit coupling rest on a further run, with no atom moved. All the others leave it out.", "The hull is built from a list of measured and predicted phases of these elements, in the same method. Most of those were relaxed by a learned potential and then loosely by DFT, which in a few left the potential's cell as it was.", "In our tests the cohesive energies of 22 transition metals missed by 0.4 eV per atom on average, and a compound carries its elements' errors in proportion.", "The states at the Fermi level are averaged over about 0.1 eV.", "The formation energy is relative to bcc Mo, ferromagnetic fcc Ni and fcc Pt.", "Our list of phases has no other structure of this formula, so none was compared."], "values": {"formation_energy_eV_per_atom": -0.173, "energy_above_hull_meV_per_atom": 19, "cohesive_energy_eV_per_atom": 5.57, "band_gap_eV": 0.0, "states_at_fermi_level_per_eV_per_atom": 0.78, "unenhanced_sommerfeld_coefficient_mJ_per_K2_per_mol_of_atoms": 1.85, "density_g_per_cm3": 13.15, "volume_Å3_per_atom": 14.06, "magnetic_order": "none", "formation_energy_with_spin_orbit_eV_per_atom": -0.174, "band_gap_with_spin_orbit_eV": 0.0, "states_at_fermi_level_with_spin_orbit_per_eV_per_atom": 0.78, "dimensions_of_bonding": 3, "is_polar": false, "nearest_neighbours_Å": {"Mo–Mo": 2.66, "Ni–Pt": 2.66}, "neighbours": {"Mo": "4 Mo (2 at 2.66 and 2 at 2.71 Å), 4 Ni (2 at 2.69 and 2 at 2.76 Å) and 4 Pt (1 at 2.70, 2 at 2.71 and 1 at 2.82 Å) [anticuboctahedron]", "Ni": "4 Pt at 2.66 Å and 8 Mo (4 at 2.69 and 4 at 2.76 Å) [anticuboctahedron]", "Pt": "4 Ni at 2.66 Å and 8 Mo (2 at 2.70, 4 at 2.71 and 2 at 2.82 Å) [anticuboctahedron]"}, "shortest_distances_of_other_pairs_Å": {"Pt–Pt": 3.74, "Ni–Ni": 3.79}, "lowest_mixture_of_other_formulas": [{"formula": "MoPt", "space_group": "Pmma", "share_of_atoms": 0.5, "formation_energy_eV_per_atom": -0.348, "structure_is_from": "the Materials Project"}, {"formula": "MoNi3", "space_group": "Pmmn", "share_of_atoms": 0.333, "formation_energy_eV_per_atom": -0.054, "structure_is_from": "the Materials Project"}, {"formula": "Mo", "share_of_atoms": 0.167}], "energy_above_that_mixture_meV_per_atom": 19}, "structure": {"origin_choice": 2, "cell": {"a": 4.374, "b": 5.317, "c": 4.838}, "sites": [["Mo", "4e", 0.25, -0.0001, 0.1646], ["Ni", "2a", 0.25, 0.25, 0.6646], ["Pt", "2b", 0.25, 0.75, 0.6499]], "relaxed_in": "r²SCAN", "before_relaxation": {"source": "a calculated one from the Alexandria database", "space_group": "Pmmn", "origin_choice": 2, "cell": {"a": 4.417, "b": 5.366, "c": 4.868}, "sites": [["Mo", "4e", 0.25, 0.0014, 0.166], ["Ni", "2a", 0.25, 0.25, 0.6664], ["Pt", "2b", 0.25, 0.75, 0.6513]]}}, "notes_on_the_results": {"notes": ["No lower state came from starting with parallel or opposed spins."]}, "run_times": {"relaxation_and_ground_state": ["The learned potential PET-OMat, first guess at the structure, which DFT may not use (8 atoms): 11 s on 4 vCPUs (AMD EPYC).", "r²SCAN single point, 9 runs (8 atoms): from 8 s (384 k-points, light settings) to 21 s (300 k-points, spin-polarised, light settings) on 4 vCPUs (AMD EPYC), summing to 2.3 min.", "r²SCAN single point, 4 runs (16 atoms, spin-polarised, light settings): from 10 s (150 k-points) to 19 s (192 k-points) on 16 vCPUs (AMD EPYC), summing to 64 s.", "r²SCAN relaxation (8 atoms, 336 k-points, 6 steps): 10 s on 16 vCPUs (AMD EPYC).", "r²SCAN single point with band energies (8 atoms, 420 k-points, bands at 320 k-points): 10 s on 16 vCPUs (AMD EPYC).", "r²SCAN single point with density of states (8 atoms, 216 k-points, 1,728-point k-mesh for the density of states): 10 s on 16 vCPUs (AMD EPYC).", "r²SCAN+SOC single point with density of states (8 atoms, 216 k-points, 1,728-point k-mesh for the density of states): 30 s on 16 vCPUs (AMD EPYC).", "Together these used 43 vCPU-minutes."]}}